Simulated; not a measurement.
{"formula": "BaO", "space_group": "P6_3/mmc", "property": "point defect", "of": {"defect": "interstitial H"}, "method": {"name": "HSE06 supercell at one k-point, with the atoms held where r²SCAN left them after a search in PBEsol, and corrected for its size", "program": "VASP 6.6.1, with our DFT code for the band gap and the permittivities, and pydefect 0.10.1 for the correction", "known_error": "Hydrogen's levels were 0.09 eV from measured ones on average in eight semiconductors, though in wide gaps it came out deep where a shallow state is also seen."}, "notes": ["Charges from +1 to −1 were calculated, in a supercell of 48 atoms whose images lie 10.1 Å apart. There, at one mean-value k-point, away from Γ, VASP relaxed ten defect structures with PBEsol, and then, with r²SCAN, the best at each charge that the defect held. A relaxation stops, often at its first step in the second functional, once it is predicted to gain under 4 meV more in the first or 8 meV in the second, and that gain is counted. One that runs out of steps may have up to 50 meV left. The size correction (after Kumagai and Oba) uses a static permittivity of 16 to 38 by axis.", "Only the nearest neighbours are listed, so longer bonds may be left out.", "The remaining notes are on the crystal's structure and ground state.", "A real form can lie above another if it is made at high pressure or temperature. DFT can also misrank two forms, as r²SCAN puts rutile above anatase, and hcp Co above bcc.", "The gap in r²SCAN is typically 20 to 30% too narrow, by our tests."], "caution": "Some of these results are doubtful; see the notes after them.", "values": {"host_band_gap_eV": 3.81, "stable_charges": null, "transition_levels": [{"charges": "+1/-1", "above_valence_band_eV": null, "below_conduction_band_eV": null}]}, "structure": {"cell": {"a": 3.787, "c": 6.616}, "sites": [["Ba", "2c", "1/3", "2/3", 0.25], ["O", "2a", 0, 0, 0]], "relaxed_in": "r²SCAN", "starting_structure": "a calculated one from the Materials Project"}, "ground_state": {"method": "r²SCAN", "program": "our DFT code", "energy_above_hull_meV_per_atom": 15, "magnetic_order": "none"}, "notes_on_the_results": {"notes": ["VASP then ran HSE06 on two of the defect's structures and on the perfect cell, with the atoms held. Those are the states that were stable in r²SCAN or might become so, and the hybrid hasn't tested any other charge. The valence-band top is the perfect cell's highest level, moved by r²SCAN's step from its k-point to the true top, and the gap of 3.8 eV is HSE06's by our DFT code.", "As the Fermi level rises through the gap, the defect's charge seems to go from +1 to −1. (+1/−1) isn't settled: at a charge of 0, the search for a trapped electron found only one that has at most a quarter of its orbital on any one atom, and whose depth this method can't give. Whatever that state's energy, the charges +1 and −1 cross 2.82 eV above the valence-band top and 0.99 eV below the conduction-band bottom, so the donor level is at least that deep. The charge of −1 may not be stable at all, since the state at a charge of 0 may lie lower.", "Counting from the valence-band top, the study from r²SCAN's energies, in the same gap, has (+1/−1) unsettled at 2.75 eV.", "At a charge of +1, it has 1 O at 0.95 Å. At a charge of −1, it has 4 Ba at 2.29 to 2.55 Å and 3 O at 2.65 Å.", "HSE06 often makes so wide a gap too narrow, by a few tenths of an eV or, in the widest, by over 2 eV, so levels may lie further from one edge or both than is given, and one just inside the true gap may be missed.", "The remaining notes are on the crystal's structure and ground state.", "The crystal lies 15 meV per atom above another structure of this formula, a measured one (COD 9008599) in space group Fm-3m."]}, "run_times": {"this_property": ["Our DFT code, r²SCAN single point (4 atoms, 144 k-points): 4 s on 4 vCPUs (Intel Xeon).", "Our DFT code, HSE06 single point with band energies (4 atoms, 144 k-points, bands at 1 k-point): 7 s on 16 vCPUs (AMD EPYC).", "Our DFT code, r²SCAN single point with band energies (4 atoms, 320 k-points, bands at 4 k-points): 7 s on 4 vCPUs (Intel Xeon Platinum 8259CL).", "Our DFT code, r²SCAN DFPT Γ-point phonons, permittivity and Born charges with their ground state (4 atoms, 196 k-points, 196-point k-mesh for the density and further k-points of its own for the field's response): 15 s on 4 vCPUs (Intel Xeon 6975P-C).", "pydefect, finite-size charge corrections, 15 runs: 2 to 3 s each on 4 vCPUs (AMD EPYC), summing to 33 s.", "Its runs, timed or not, include those on the perfect crystal, and the semilocal search for the defect's structures."]}}